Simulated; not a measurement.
{"formula": "TbRhSn", "space_group": "P-62m", "property": "relaxed structure and formation energy", "method": {"name": "r²SCAN", "program": "our DFT code", "known_error": "On compounds of trivalent lanthanides with 4f in the core in our tests, it missed measured volumes by 1.5% and five formation enthalpies by 0.1 eV per atom on average. Its competing phases and elements may have used one too. Put on one zero, their energies agreed within 0.13 meV per atom in nine of ten, but about one magnetic run in fifty ended in another state."}, "notes": ["A learned potential took the relaxation's first steps, and DFT finished it. No distortion of lower symmetry was looked for, except any that an order of spins or orbitals brings, so the crystal may be unstable against one.", "The values with spin–orbit coupling rest on a further run, with no atom moved. All the others leave it out. The coupling's change in the states at the Fermi level is from a coarse mesh of k-points, which in our tests left it up to 0.06 per eV per atom off.", "The hull is built from a list of measured and predicted phases of these elements, in the same method. Most of those were relaxed by a learned potential and then loosely by DFT, which in a few left the potential's cell as it was.", "The states at the Fermi level are averaged over about 0.1 eV.", "A label such as Rh1 counts that element's sites, in the structure's order.", "The formation energy is relative to hcp Tb (taken without spin, though weak 5d moments would lower it by about 20 meV per atom), fcc Rh and grey Sn.", "Tb is calculated as trivalent, with its 4f electrons held in the core, so their moment and levels are left out. Its PAW file is pslibrary's, regenerated with an added f projector that was set by agreement with VASP.", "Holding 4f in the core leaves false steps in formation energy from one lanthanide to the next. The energy above the hull mostly cancels these steps. r²SCAN puts grey tin, the reference for Sn, about 0.1 eV per atom too far below white tin, the metal (against the real difference in Mehl et al., arXiv:2010.07168). So a metal's formation energy can be about 0.1 eV too high for each Sn atom, as our fit to measured intermetallics also finds, with a wide scatter. That changes its energy above the hull only where elemental Sn is a competing phase. A frozen 4f shell overstates the lanthanides' contraction. In our r²SCAN tests against measured cells, insulators' volumes were typically 2% too large with Pr or Nd and 1 to 2% too small with Dy to Tm, against 0.5% too large with Y, La or Lu.", "Its values with spin–orbit coupling are our DFT code's without it, plus the changes that VASP finds in r²SCAN, since our DFT code can't add it with our PAW files that hold 4f electrons in the core."], "caution": "Some of these results are doubtful; see the notes after them.", "structure": {"cell": {"a": 7.524, "c": 3.852}, "sites": [["Tb", "3f", 0.4072, 0, 0], ["Rh", "1a", 0, 0, 0], ["Rh", "2d", "1/3", "2/3", 0.5], ["Sn", "3g", 0.7399, 0, 0.5]], "relaxed_in": "r²SCAN", "before_relaxation": {"source": "a calculated one from the Materials Project", "space_group": "P-62m", "cell": {"a": 7.584, "c": 3.795}, "sites": [["Tb", "3f", 0.4069, 0, 0], ["Rh", "1a", 0, 0, 0], ["Rh", "2d", "1/3", "2/3", 0.5], ["Sn", "3g", 0.7378, 0, 0.5]]}}, "values": {"formation_energy_eV_per_atom": -0.971, "energy_above_hull_meV_per_atom": 0, "band_gap_eV": 0.0, "states_at_fermi_level_per_eV_per_atom": 0.67, "unenhanced_sommerfeld_coefficient_mJ_per_K2_per_mol_of_atoms": 1.58, "density_g_per_cm3": 10.04, "volume_Å3_per_atom": 20.98, "magnetic_order_without_4f_moments": "none", "formation_energy_with_spin_orbit_eV_per_atom": -0.968, "band_gap_with_spin_orbit_eV": 0.0, "states_at_fermi_level_with_spin_orbit_per_eV_per_atom": 0.66, "dimensions_of_bonding": 3, "is_polar": false, "nearest_neighbours_Å": {"Rh–Sn": 2.75, "Tb–Rh": 2.99}, "neighbours": {"Tb": "5 Rh (4 at 2.99 and 1 at 3.06 Å) and 6 Sn (2 at 3.16 and 4 at 3.31 Å)", "Rh1": "6 Sn at 2.75 Å and 3 Tb at 3.06 Å", "Rh2": "3 Sn at 2.82 Å and 6 Tb at 2.99 Å", "Sn": "4 Rh (2 at 2.75 and 2 at 2.82 Å) and 6 Tb (2 at 3.16 and 4 at 3.31 Å)"}, "shortest_distances_of_other_pairs_Å": {"Sn–Sn": 3.39, "Tb–Tb": 3.85, "Rh–Rh": 3.85}, "lowest_mixture_of_other_formulas": [{"formula": "Tb3Rh2Sn2", "space_group": "Pbcm", "share_of_atoms": 0.449, "formation_energy_eV_per_atom": -0.936, "structure_is_by_analogy": true}, {"formula": "Tb4Rh7Sn6", "space_group": "Im-3m", "share_of_atoms": 0.436, "formation_energy_eV_per_atom": -0.872, "structure_is_from": "Alexandria"}, {"formula": "Tb3Rh2Sn4", "space_group": "P-6", "share_of_atoms": 0.115, "formation_energy_eV_per_atom": -0.892, "structure_is_by_analogy": true}], "energy_above_that_mixture_meV_per_atom": -67}, "measured": ["The measured magnetic order is antiferromagnetic, in a proposed triangular pattern, by magnetometry and Mössbauer spectroscopy, on a polycrystal, at low temperature (Gurgul et al., Intermetallics, 2014). The calculation holds the 4f electrons of Tb in the core, and so leaves out their moments.", "The measured Néel temperature is 20.2 K, by magnetometry, on a polycrystal (Gurgul et al., Intermetallics, 2014). The calculation holds the 4f electrons of Tb in the core, and so leaves out their moments.", "A real order can be non-collinear, or repeat over a longer distance than any of the few arrangements that are calculated."], "notes_on_the_results": {"notes": ["Learned potentials relaxed some other structures of this formula and put them higher, and DFT didn't calculate them, so one may still be lower. The nearest is in space group Pnma, and is estimated to lie about 50 meV per atom higher.", "The relaxed crystal is itself among the listed phases, one from the Materials Project, and the Materials Project or the COD lists a sample in its space group.", "No lower state came from starting with parallel or opposed spins."]}, "run_times": {"relaxation_and_ground_state": ["The learned potential PET-OMat, first guess at the structure, which DFT may not use (9 atoms): 10 s on 4 vCPUs (AMD EPYC).", "Our DFT code, r²SCAN single point, 10 runs (9 atoms): from 10 s (225 k-points, light settings) to 23 s (637 k-points) on 4 vCPUs (AMD EPYC), summing to 2.9 min.", "Our DFT code, r²SCAN single point, 3 runs (18 atoms, spin-polarised, light settings): from 17 s (5×5×5 k-mesh) to 36 s (162 k-points) on 16 vCPUs (AMD EPYC), summing to 71 s.", "Our DFT code, r²SCAN relaxation (9 atoms, 250 k-points, 4 steps): 23 s on 4 vCPUs (AMD EPYC).", "Our DFT code, r²SCAN relaxation (9 atoms, 637 k-points, 5 steps): 19 s on 16 vCPUs (AMD EPYC).", "Our DFT code, r²SCAN single point with band energies (9 atoms, 270 k-points, bands at 128 k-points): 12 s on 16 vCPUs (AMD EPYC)."]}}